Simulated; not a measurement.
{"material": "amorphous Si₅₁B₂₇Ba₂₂ oxide", "family": "silicate glasses and oxynitrides", "design": {"base": "Si", "second": "B", "second_percent": 27, "third": "Ba", "third_percent": 22, "fourth": null, "fourth_percent": 0, "nitrogen": 0}, "nominal_atomic_percent": {"B": 10.21, "Ba": 8.32, "O": 62.19, "Si": 19.28}, "method": "The learned potential PET-MAD-S 1.6 cooled 6 melts of about 98 atoms (starting temperature 3700 to 4400 K) at 100 to 120 K/ps, with its pressure corrected to DFT's, to 45% of their starting temperature, and then to 300 K in a few ps. r²SCAN+rVV10 then relaxed each glass's atoms and volume at 0 K. Springs kept the hot anions from pairing. So fast a quench leaves more disorder than a real glass has, and the composition may really crystallise or unmix. VASP then calculated the cells in r²SCAN+rVV10 at one k-point, without spin. A cell counts as relaxed if no force is over 0.15 eV/Å. A learned potential proposes how the ions follow a strain or a field, and directions in which it slides are pinned. That can leave one cell's modulus a fifth too high. The moduli are Voigt's averages, an upper bound. Neighbours are counted within 1.32 times the cation's usual distance to its three nearest anions, and their means are over the cations. The mean bond length averages each kind of bond's median. The formation energy is from the elements' crystals and molecules, whose runs had their own cutoff and k-meshes, with no correction. The electrons' responses are plain r²SCAN's. The spectrum is of independent electrons on a finer mesh, with the empty bands raised by HSE06's shift. Tauc's line is fitted where α is 30,000 to 200,000 per cm, and no gap is given where it ends well below the cells' lowest transitions. The index is at 633 nm, from ε∞ in a finite field, with that spectrum's dispersion.", "check_against_measurements": {"summary": "Against measurements on dense films and bulk glasses of oxides and oxynitrides, this method's mean error, and its root-mean-square error in a change, were: density 1% low and 5% (45 cases); Young's modulus 18% low and 21% (29 cases); index 1% high and 3% (34 cases); dielectric constant κ 3% low and 37% (76 cases); Tauc gap 13% low and 23% (31 cases, and 1 with no value). Over amorphous materials of all sorts, they were 1% high and 2% for 50 bond lengths, and 1% high and 13% for 53 coordination numbers. No formation energy or thermal conductivity was compared.", "properties": {"density": {"bar": "met", "least_change_taken_as_resolved": "12%"}, "Young's modulus": {"bar": "missed, with an error in a change of 21% (23% among films), against a bar of 11% and 64% for predicting no change", "least_change_taken_as_resolved": "26%"}, "refractive index": {"bar": "missed, with an error in a change of 4.1% among films, against a bar of 3.5% and 19% for predicting no change", "least_change_taken_as_resolved": "7%"}, "dielectric constant κ": {"bar": "missed, with an error in a change of 37% (45% among films), against a bar of 15% and 90% for predicting no change", "least_change_taken_as_resolved": "57%"}, "Tauc gap": {"bar": "missed, with an error in a change of 23%, against a bar of 9% and 39% for predicting no change", "least_change_taken_as_resolved": "26%"}, "mean bond length": {"bar": "missed, with an error in a change of 2.7% among films, against a bar of 2% and 22% for predicting no change", "least_change_taken_as_resolved": "4%"}, "mean coordination number": {"bar": "missed, with an error in a change of 13% (15% among films), against a bar of 10% and 69% for predicting no change", "least_change_taken_as_resolved": "17%"}}}, "density_g_per_cm3": {"mean": 3.181, "standard_error": 0.034, "cells": 6}, "youngs_modulus_gpa": {"mean": 53.602, "standard_error": 3.385, "cells": 6}, "refractive_index": {"mean": 1.566, "standard_error": 0.004, "cells": 4}, "static_dielectric_constant": {"mean": 6.394, "standard_error": 0.312, "cells": 4}, "tauc_gap_ev": {"mean": 6.721, "standard_error": 0.167, "cells": 4}, "mean_coordination": {"mean": 4.592, "standard_error": 0.04, "cells": 6}, "mean_bond_length_angstrom": {"mean": 2.023, "standard_error": 0.004, "cells": 6}, "formation_energy_ev_per_atom": {"mean": -2.963, "standard_error": 0.003, "cells": 6}, "reuss_lower_bound_on_youngs_modulus_gpa": 36.663, "neighbours": {"B": {"O": {"number": 3.133, "median_distance_angstrom": 1.389}}, "Ba": {"O": {"number": 7.673, "median_distance_angstrom": 2.822}}, "O": {"B": {"number": 0.512, "median_distance_angstrom": 1.389}, "Ba": {"number": 1.025, "median_distance_angstrom": 2.822}, "Si": {"number": 1.253, "median_distance_angstrom": 1.63}}, "Si": {"O": {"number": 4.035, "median_distance_angstrom": 1.63}}}, "spectrum": {"note": "Near and below the gap it includes the defect states that so fast a quench leaves.", "photon_energy_ev": [5.7, 6.2, 6.7, 7.2, 7.7, 8.2, 8.7, 9.2, 9.7], "epsilon_2": [0.002, 0.011, 0.038, 0.111, 0.245, 0.469, 0.917, 1.414, 1.797]}, "notes_on_the_results": {"remarks": ["HSE06's highest filled and lowest empty levels at Γ, which may be a defect's, lie 5.94, 6.22, 5.72, 5.55 eV apart in the cells. It puts the six levels on each side of the gap 1.12 eV further apart, on average, than r²SCAN does.", "Tauc's line is fitted to the cells' mean r²SCAN spectrum of independent electrons, raised by that much, where α is 30,000 to 200,000 cm⁻¹. α first reaches 10,000 cm⁻¹ at 6.85 eV and 100,000 cm⁻¹ at 8.20 eV.", "The cells' own indices are 1.562, 1.561, 1.566, 1.577, and those cells' mean density is 3.132 g/cm³."]}, "run_times": ["melt and quench on the learned potential PET-MAD-S 1.6 (with VASP's single points, to correct its pressure), 6 runs (98 to 100 atoms): 3,056 to 3,287 s each on 4 vCPUs (AMD EPYC).", "r²SCAN+rVV10 relaxation in VASP, 6 runs (98 to 100 atoms): 257 to 1,413 s each on 16 vCPUs (AMD EPYC).", "r²SCAN response to a field in VASP, 4 runs (98 to 100 atoms): 1,050 to 1,658 s each on 16 vCPUs (AMD EPYC, Intel Xeon).", "r²SCAN+rVV10 force constants in VASP, 4 runs (98 to 100 atoms): 386 to 775 s each on 16 vCPUs (AMD EPYC).", "r²SCAN+rVV10 elastic constants in VASP, 6 runs (98 to 100 atoms): 562 to 1,096 s each on 16 vCPUs (AMD EPYC, Intel Xeon).", "HSE06 levels in VASP, 4 runs (98 to 100 atoms): 141 to 277 s each on 16 vCPUs (AMD EPYC, Intel Xeon).", "r²SCAN optical spectrum in VASP, 4 runs (98 to 100 atoms): 322 to 549 s each on 16 vCPUs (AMD EPYC, Intel Xeon)."]}